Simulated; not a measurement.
{"formula": "Cd3Te2Se", "space_group": "Cc", "property": "lattice thermal conductivity", "of": {"temperature_K": 600}, "method": {"name": "the phonons' Boltzmann equation with three-phonon, four-phonon and isotope scattering, and wave-like tunnelling between branches, on forces from r²SCAN+rVV10", "program": "The DFT code, phono3py 4.13 and FourPhonon 1.3, with our own scripts for the force constants", "known_error": "In our tests near 300 K, some in PBEsol, crystals that were too anharmonic for this method or had imaginary modes came out at 0.3 to 4 times the measured value."}, "notes": ["Te and Se are ordered here on sites with like surroundings, over which a real sample may mix them at random. The conductivity is the ordered model's. Scattering by disorder is left out, so the disordered alloy's may be several times lower, above all where it mixes unlike masses.", "An element's sites are numbered in the order in which the structure lists them.", "Wavevectors q are in the reciprocal axes of the conventional cell.", "The values leave out spin–orbit coupling.", "The remaining notes are on the crystal's structure and ground state.", "Without spin–orbit coupling, a narrow gap in r²SCAN+rVV10 of a compound of Sb, Te, Hg or Tl can be too wide as well as too narrow.", "With spin–orbit coupling a gap in r²SCAN+rVV10 is usually too narrow, so it needn't be nearer the real one than the gap without."], "caution": "Some of these results are doubtful; see the notes after them.", "values": {"conductivity_W_per_m_K": null}, "structure": {"cell": {"a": 7.808, "b": 13.531, "c": 7.801, "beta": 109.37}, "sites": [["Cd", "4a", 0, 0.0756, 0], ["Cd", "4a", 0.0038, 0.2404, 0.5182], ["Cd", "4a", 0.0236, 0.4164, 0.0196], ["Te", "4a", 0.3831, 0.0846, 0.1373], ["Te", "4a", 0.3844, 0.2533, 0.6368], ["Se", "4a", 0.3839, 0.42, 0.138]], "relaxed_in": "r²SCAN+rVV10", "starting_structure": "a calculated one from the Alexandria database"}, "ground_state": {"method": "r²SCAN+rVV10", "program": "dft", "energy_above_hull_meV_per_atom": 7, "magnetic_order": "none"}, "notes_on_the_results": {"notes": ["The conductivity isn't settled, since in displacements as large as thermal motion's at 600 K the cubic forces are 34.8% of the harmonic ones, and we trust force constants of the lattice at rest only up to 30%. The fitted force constants give no imaginary phonon.", "Its phonons' widths are on average 8.6% of their frequencies, where we trust this perturbation theory only up to 8%. Without four-phonon scattering, whose calculated rates are unsure once they are so high, the mean width would be 5.4%. The solution itself came to 1.42 W/(m K), as a mean over directions. That and the figures below may be far off, and count as no values. In our tests, crystals that were too anharmonic mostly came out at 0.4 to 0.9 times their measured conductivities, but CuI at 4 times. The force constants were fitted to the forces in 142 randomly displaced supercells, with Born charges found by perturbation theory with r²SCAN.", "By direction, the solution came to 1.51 W/(m K) along a, 1.29 along b and 1.48 along c, and its principal values are 1.29, 1.45 and 1.52. The lowest lies along b.", "The heat capacity is 1.27 MJ/(m³ K). In displacements as large as classical thermal motion's, the cubic forces are 35% of the harmonic ones. The strongest bonds set that figure, which says little of a loosely held atom. Over all the modes, most of which carry little heat, the phonons' widths are on average 8.6% of their frequencies, and would be 5.4% without four-phonon scattering. Four-phonon collisions make 41% of the scattering of those that carry the heat.", "Half of the heat is carried by phonons below 20 cm⁻¹, and nine tenths below 61, in a spectrum that reaches 191 and whose widest gap runs from 160 to 170. Half is carried by free paths of over 61 nm, in modes that hold 0.50% of the heat capacity. Half is carried by phonons that are faster than 1.7 km/s, and half by those that live longer than 37 ps. These medians follow whichever modes still carry the heat, so more scattering can raise them.", "By frequency, in steps of 10 cm⁻¹ from zero, the shares of the heat are 13, 39, 24, 6, 5, 4, 2, 2 and 2%, with 4% above 90. By branch, counted from the lowest at each wavevector, the first 6 carry 29, 29, 19, 1, 1 and 1%, and the other 30 together 20%.", "These are the 8 modes with the largest shares of the heat on this mesh of 810 wavevectors, each with its number of equivalent wavevectors, its frequency, speed and lifetime, and their joint share: branch 3 at q = (1/9, 0, 0), ×2, 18 cm⁻¹, 3.6 km/s, 75 ps, 3.7%; branch 3 at q = (0, 0, 1/9), ×2, 18 cm⁻¹, 3.6 km/s, 61 ps, 3.0%; branch 3 at q = (0, 1/5, 0), ×2, 17 cm⁻¹, 3.3 km/s, 63 ps, 2.8%; branch 3 at q = (1/9, 0, −1/9), ×2, 18 cm⁻¹, 3.1 km/s, 72 ps, 2.7%; branch 3 at q = (1/9, 1/5, 0), ×4, 23 cm⁻¹, 3.3 km/s, 38 ps, 2.6%; branch 2 at q = (1/9, 1/5, 0), ×4, 13 cm⁻¹, 1.9 km/s, 82 ps, 2.0%; branch 2 at q = (0, 1/5, 1/9), ×4, 13 cm⁻¹, 2.0 km/s, 66 ps, 1.8%; branch 1 at q = (0, 1/5, 1/9), ×4, 9 cm⁻¹, 1.7 km/s, 87 ps, 1.6%. The modes nearest Γ also stand for the longer waves that the mesh misses, so their shares, and those of the lowest frequencies, depend on the mesh. The four-phonon rates are sampled at random, so the lifetime and share of a mode that is scattered mostly that way can be far off.", "It would be 85% higher without four-phonon scattering, the same with one isotope of each element, and the same by relaxation times, which treat every collision as resisting the flow. The rise without four-phonon scattering is more than those collisions' share suggests, partly since it rests on modes with little other scattering, which are sampled coarsely. Tunnelling between modes gives 12% of it, or 0.18 W/(m K), which is left out of the shares of the heat above. Our own correction for the longest sound waves, which phono3py's mesh samples poorly, gives 13% of the conductivity. In grains of 100 nm, whose walls scatter every phonon, it is 0.93 W/(m K), or 65% as much. Of the heat in those grains, tunnelling aside, half is carried below 25 cm⁻¹ and nine tenths below 80, and the lowest three branches carry 63%. With the bulk crystal's tunnelling, the conductivity within such a grain is 0.95 W/(m K) along a, 0.89 along b and 0.96 along c. Tunnelling isn't calculated again for the mean values without four-phonon scattering, with one isotope of each element and in grains, but is held at 0.18 W/(m K).", "By the fitted force constants, the lowest optical mode at Γ is 27 cm⁻¹, moving the atoms mostly along b, with 56% of its kinetic energy on Cd (20% on Cd3 and 19% on Cd2) and 35% on Te (18% on Te2 and 17% on Te1); and the lowest mode of the waves that double the cell, at q = (0, 0, 1/2), is 24 cm⁻¹, with 54% of its kinetic energy on Cd (20% on Cd2 and 18% on Cd3) and 36% on Te (19% on Te1 and 18% on Te2). Under 40 cm⁻¹ the fit can be off by tens of cm⁻¹, and can hide a weak instability.", "At 600 K its phonons are strongly damped. Heat then also shifts their frequencies, which is left out, and can change the value by a third or more.", "A separate calculation of its harmonic spectrum, by frozen waves, found no imaginary mode at its own wavevectors."]}, "run_times": {"this_property": ["Drawing of randomly displaced supercells: 1 s on 4 vCPUs (AMD EPYC).", "r²SCAN+rVV10 single point, 146 runs: from 13 s (36 atoms, 6 k-points) to 94 s (60 atoms, 9 k-points) on 16 vCPUs (AMD EPYC), summing to 78 min.", "r²SCAN DFPT permittivity and Born charges with their ground state (12 atoms, 4×4×4 k-mesh, 6×6×6 k-mesh for the density and further k-points of its own for the field's response): 8.2 min on 16 vCPUs (Intel Xeon).", "phono3py and FourPhonon, phonon Boltzmann transport with three-phonon scattering and randomly sampled four-phonon processes, after a fit of force constants to given forces (12 atoms, 810 three-phonon q-points): 10 min on 16 vCPUs (AMD EPYC).", "Together these used 26 vCPU-hours."]}}